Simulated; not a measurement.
{"formula": "Ba5Ga5Sn", "space_group": "P-6m2", "property": "surface energy and work function", "of": {"face": "(1 0 -1 0)", "terminations": ["2 Ba, with 2 Ga at 0.77 Å beneath it as cut", "Ga, with Ba2Sn at 0.21 Å beneath it as cut"]}, "method": {"name": "r²SCAN on a slab", "program": "dft", "known_error": "In our r²SCAN tests, work functions were 0.2 eV too low on average and up to 0.7 (37 faces of 16 crystals), and five elements' mean surface energies within 21% of measurement; compounds' are untested."}, "notes": ["The surface stress is rough: in our test on one face of a metal, it went from 0.8 to 1.9 N/m with the mesh and the thickness.", "The cut breaks 15.2 Ba–Ga (3.50 to 3.77 Å), 9.1 Ba–Ba (3.76 to 4.15 Å), 7.6 Ba–Sn (3.50 to 4.15 Å) and 3.0 Ga–Ga (2.67 Å) bonds per nm², for the two new faces together.", "The slab's two sides differ, so its energy and stress are their means, and any pair of numbers is in the order of the terminations.", "The slab is bare and stoichiometric. A learned potential (PET-OMat) chose its cut and starting positions, from which r²SCAN relaxed it, with its middle held. A reconstruction may have been missed, and no other thickness was tried.", "The values leave out spin–orbit coupling."], "structure": {"cell": {"a": 6.06, "c": 10.848}, "sites": [["Ba", "1a", 0, 0, 0], ["Ba", "2h", "1/3", "2/3", 0.3316], ["Ba", "2i", "2/3", "1/3", 0.2055], ["Ga", "2g", 0, 0, 0.3352], ["Ga", "3k", 0.8133, 0.1867, 0.5], ["Sn", "1c", "1/3", "2/3", 0]], "relaxed_in": "r²SCAN", "starting_structure": "a calculated one from the Materials Project", "slab": {"atoms": 22, "thickness_A": 10.5, "surface_cell": {"a": 6.06, "b": 10.85, "gamma": 90.0}}}, "values": {"mean_surface_energy_J_per_m2": 0.66, "work_function_eV": [2.35, 2.79], "mean_tensile_surface_stress_averaged_over_directions_N_per_m": 0.2, "outer_atoms_move_out_from_slab_middle_A": [{"Ba": 0.05}, {"Ga": 0.01}]}, "ground_state": {"method": "r²SCAN", "program": "dft", "energy_above_hull_meV_per_atom": 10, "magnetic_order": "none"}, "notes_on_the_results": {"notes": ["Another cut of this face gives 0.67 J/m², as the mean of its two sides."]}, "run_times": {"this_property": ["The learned potential PET-OMat, first guess at the structure, which DFT may not use (11 atoms): 8 s on 4 vCPUs (Intel Xeon).", "The learned potential PET-OMat, screening and relaxations of candidate slabs, 3 runs (at most 112 atoms): from 95 s (1 face) to 6.7 min (12 faces) on 16 vCPUs (AMD EPYC), summing to 9.9 min.", "r²SCAN relaxation in a fixed cell, 6 runs (cell with vacuum): from 13 s (11 atoms, 36 k-points, 4 steps) to 5.5 min (66 atoms, 9 k-points, 8 steps) on 16 vCPUs (AMD EPYC), summing to 10 min.", "r²SCAN single point, 3 runs (11 atoms): from 34 s (81 k-points, cell with vacuum) to 2.3 min (585 k-points) on 4 vCPUs (AMD EPYC), summing to 3.5 min.", "r²SCAN single point, 8 runs: from 33 s (22 atoms, 45 k-points, cell with vacuum) to 4.7 min (66 atoms, 25 k-points, cell with vacuum) on 16 vCPUs (AMD EPYC), summing to 13 min.", "Together these used 9.0 vCPU-hours.", "These runs were for 6 cuts of its faces together."]}}